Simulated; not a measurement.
{"formula": "Ag2CuSbS4", "space_group": "I-42m", "property": "surface energy and work function", "of": {"face": "(1 0 1)", "termination": "half a plane of Cu, with S at 0.64 Å beneath it as cut"}, "method": {"name": "r²SCAN on a slab", "program": "dft", "known_error": "In our r²SCAN tests, work functions were 0.2 eV too low on average and up to 0.7 (37 faces of 16 crystals), and five elements' mean surface energies within 21% of measurement; compounds' are untested."}, "notes": ["The surface stress is rough: in our test on one face of a metal, it went from 0.8 to 1.9 N/m with the mesh and the thickness.", "The cut leaves half of one plane on each side, and a face that ends in a whole plane can have very different values.", "The cut breaks 5.5 Ag–S (2.54 Å) and 5.5 Cu–S (2.31 Å) bonds per nm², for the two new faces together.", "The slab is bare and stoichiometric. A learned potential (PET-OMat) chose its cut and starting positions, from which r²SCAN relaxed it. A reconstruction may have been missed, and no other thickness was tried.", "The values leave out spin–orbit coupling.", "The remaining notes are on the crystal's structure and ground state.", "r²SCAN puts Cu's and Ag's filled d levels too high, so such a compound's gap is typically 0.6 to 1.1 eV too narrow, and can close."], "caution": "Some of these results are doubtful; see the notes after them.", "values": {"surface_energy_J_per_m2": 0.32, "work_function_eV": null, "tensile_surface_stress_averaged_over_directions_N_per_m": 0.0, "outer_atoms_move_out_from_slab_middle_A": {"Cu": -1.05}}, "structure": {"cell": {"a": 5.452, "c": 12.05}, "sites": [["Ag", "4d", 0, 0.5, 0.25], ["Cu", "2a", 0, 0, 0], ["Sb", "2b", 0, 0, 0.5], ["S", "8i", 0.2422, 0.2422, 0.1125]], "relaxed_in": "r²SCAN", "starting_structure": "a calculated one from the Alexandria database", "slab": {"atoms": 48, "thickness_A": 14.9, "surface_cell": {"a": 5.45, "b": 13.23, "gamma": 90.0}}}, "ground_state": {"method": "r²SCAN", "program": "dft", "energy_above_hull_meV_per_atom": 33, "magnetic_order": "none"}, "notes_on_the_results": {"notes": ["The crystal has next to no gap, but the slab has one of 0.55 eV, and its Fermi level is taken at the middle of that. So its levels are unreliable, and aren't given as values.", "Relaxing moves Cu atoms by up to 1.1 Å, so the values are of a face that has rearranged, and may no longer end as it was cut.", "The atoms of so soft a crystal can stay where the learned potential left them, with forces under the limit, so the outer atoms' moves are unsure."]}, "run_times": {"this_property": ["The learned potential PET-OMat, first guess at the structure, which DFT may not use (8 atoms): 18 s on 4 vCPUs (AMD EPYC).", "The learned potential PET-OMat, screening and relaxations of candidate slabs, 3 runs (at most 112 atoms): from 52 s (1 face) to 6.3 min (13 faces) on 16 vCPUs (AMD EPYC), summing to 8.3 min.", "r²SCAN relaxation in a fixed cell, 4 runs (cell with vacuum): from 28 s (24 atoms, 49 k-points, 4 steps) to 1.9 min (48 atoms, 21 k-points, 6 steps) on 16 vCPUs (AMD EPYC), summing to 4.8 min.", "r²SCAN single point, 5 runs: from 49 s (24 atoms, 64 k-points, cell with vacuum) to 2.0 min (16 atoms, 700 k-points) on 16 vCPUs (AMD EPYC), summing to 7.6 min.", "r²SCAN single point, 2 runs (8 atoms): 1.8 min (1,100 k-points) and 1.9 min (1,088 k-points) on 4 vCPUs (AMD EPYC).", "r²SCAN single point with band energies, 3 runs (cell with vacuum): from 66 s (24 atoms, 100 k-points, bands at 28 k-points) to 2.5 min (48 atoms, 50 k-points, bands at 18 k-points) on 16 vCPUs (AMD EPYC), summing to 5.5 min.", "Together these used 7.2 vCPU-hours.", "These runs were for 4 cuts of its faces together."]}}